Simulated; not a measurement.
{"series": "A free film of polar orthorhombic (Pca2₁) ZrO2 with (100) faces, 6 layers of cations thick, at its crystal's own lattice, with n × (HF taken up) on each face of the cell", "what_changes": "the number n", "about": "These values are gathered from the members' own records, and the series may have further members that aren't given here. A pair of members is compared in the methods that have both. The methods disagree on it if two put it in opposite orders, each by more than any stated margin, and it's otherwise too close to tell if one is within that margin. Signs are counted likewise. A percentage is null where the mean size is within the margin. Agreement between methods doesn't show that they're right.", "quantities": [{"quantity": "the mean surface energy of its two faces, against free HF at 0 K, in J/m²", "methods_and_checks": ["Single points, in VASP unless another code is named, on r²SCAN+rVV10 structures that the learned potential PET-MAD searched, at 0 K with static nuclei. One-shot HSE06 is HSE06's energy and levels on r²SCAN+rVV10's orbitals, without self-consistency. It hasn't been checked against measurements. A search with twice the effort, from another seed, found a lower form, by over 0.02 J/m², in 3 of 34 films with an ending or moved ions that keep their phase. The largest gain was 0.09 J/m², or 8% of their mean surface energy. The records give the forms so found, but a film with no such start may have missed as much."], "members": [{"member": "n = 1", "note": "The bare film that its change counts from is only metastable, 0.03 J/m² over one that has left the phase, in r²SCAN+rVV10.", "r²SCAN+rVV10": 0.221, "r²SCAN": 0.054, "PBEsol": 0.06, "LDA": 0.046, "one-shot HSE06": 0.056, "HSE06": 0.054}, {"member": "n = 2", "note": "The bare film that its change counts from is only metastable, 0.03 J/m² over one that has left the phase, in r²SCAN+rVV10.", "r²SCAN+rVV10": -0.821, "r²SCAN": -0.909, "PBEsol": -0.803, "LDA": -1.037, "one-shot HSE06": -0.792, "HSE06": -0.797}], "agreement": {"margin": 0.02, "all methods": {"on_each_member's_sign": {"agree": 2, "disagree": 0}, "on_each_pair's_order": {"agree": 1, "disagree": 0}}, "r²SCAN against r²SCAN+rVV10": {"on_each_member's_sign": {"agree": 2, "disagree": 0}, "on_each_pair's_order": {"agree": 1, "disagree": 0}, "mean_difference": -0.128, "mean_absolute_difference_as_percent_of_the_mean_size": 24.5, "mean_absolute_difference_in_changes_between_members_as_percent_of_their_mean_size": 7.6}, "PBEsol against r²SCAN+rVV10": {"on_each_member's_sign": {"agree": 2, "disagree": 0}, "on_each_pair's_order": {"agree": 1, "disagree": 0}, "mean_difference": -0.0715, "mean_absolute_difference_as_percent_of_the_mean_size": 17.2, "mean_absolute_difference_in_changes_between_members_as_percent_of_their_mean_size": 17.2}, "LDA against r²SCAN+rVV10": {"on_each_member's_sign": {"agree": 2, "disagree": 0}, "on_each_pair's_order": {"agree": 1, "disagree": 0}, "mean_difference": -0.195, "mean_absolute_difference_as_percent_of_the_mean_size": 37.5, "mean_absolute_difference_in_changes_between_members_as_percent_of_their_mean_size": 3.9}, "one-shot HSE06 against r²SCAN+rVV10": {"on_each_member's_sign": {"agree": 2, "disagree": 0}, "on_each_pair's_order": {"agree": 1, "disagree": 0}, "mean_difference": -0.068, "mean_absolute_difference_as_percent_of_the_mean_size": 18.6, "mean_absolute_difference_in_changes_between_members_as_percent_of_their_mean_size": 18.6}, "HSE06 against r²SCAN+rVV10": {"on_each_member's_sign": {"agree": 2, "disagree": 0}, "on_each_pair's_order": {"agree": 1, "disagree": 0}, "mean_difference": -0.0715, "mean_absolute_difference_as_percent_of_the_mean_size": 18.3, "mean_absolute_difference_in_changes_between_members_as_percent_of_their_mean_size": 18.3}}}, {"quantity": "the film's energy over the compound's usual crystal, against free HF at 0 K, in meV per cation", "methods_and_checks": ["Single points, in VASP unless another code is named, on r²SCAN+rVV10 structures that the learned potential PET-MAD searched, at 0 K with static nuclei. One-shot HSE06 is HSE06's energy and levels on r²SCAN+rVV10's orbitals, without self-consistency. It hasn't been checked against measurements. A search with twice the effort, from another seed, found a lower form, by over 0.02 J/m², in 3 of 34 films with an ending or moved ions that keep their phase. The largest gain was 0.09 J/m², or 8% of their mean surface energy. The records give the forms so found, but a film with no such start may have missed as much."], "members": [{"member": "n = 1", "note": "The bare film that its change counts from is only metastable, 0.03 J/m² over one that has left the phase, in r²SCAN+rVV10.", "r²SCAN+rVV10": 93.8, "r²SCAN": 64.4, "PBEsol": 68.2, "LDA": 52.3, "one-shot HSE06": 77.3, "HSE06": 77.0}, {"member": "n = 2", "note": "The bare film that its change counts from is only metastable, 0.03 J/m² over one that has left the phase, in r²SCAN+rVV10.", "r²SCAN+rVV10": -185.0, "r²SCAN": -193.3, "PBEsol": -162.7, "LDA": -237.5, "one-shot HSE06": -149.6, "HSE06": -150.6}], "agreement": {"margin": 3.0, "all methods": {"on_each_member's_sign": {"agree": 2, "disagree": 0}, "on_each_pair's_order": {"agree": 1, "disagree": 0}}, "r²SCAN against r²SCAN+rVV10": {"on_each_member's_sign": {"agree": 2, "disagree": 0}, "on_each_pair's_order": {"agree": 1, "disagree": 0}, "mean_difference": -18.9, "mean_absolute_difference_as_percent_of_the_mean_size": 13.5, "mean_absolute_difference_in_changes_between_members_as_percent_of_their_mean_size": 7.6}, "PBEsol against r²SCAN+rVV10": {"on_each_member's_sign": {"agree": 2, "disagree": 0}, "on_each_pair's_order": {"agree": 1, "disagree": 0}, "mean_difference": -1.65, "mean_absolute_difference_as_percent_of_the_mean_size": 17.2, "mean_absolute_difference_in_changes_between_members_as_percent_of_their_mean_size": 17.2}, "LDA against r²SCAN+rVV10": {"on_each_member's_sign": {"agree": 2, "disagree": 0}, "on_each_pair's_order": {"agree": 1, "disagree": 0}, "mean_difference": -47.0, "mean_absolute_difference_as_percent_of_the_mean_size": 33.7, "mean_absolute_difference_in_changes_between_members_as_percent_of_their_mean_size": 3.9}, "one-shot HSE06 against r²SCAN+rVV10": {"on_each_member's_sign": {"agree": 2, "disagree": 0}, "on_each_pair's_order": {"agree": 1, "disagree": 0}, "mean_difference": 9.45, "mean_absolute_difference_as_percent_of_the_mean_size": 18.6, "mean_absolute_difference_in_changes_between_members_as_percent_of_their_mean_size": 18.6}, "HSE06 against r²SCAN+rVV10": {"on_each_member's_sign": {"agree": 2, "disagree": 0}, "on_each_pair's_order": {"agree": 1, "disagree": 0}, "mean_difference": 8.8, "mean_absolute_difference_as_percent_of_the_mean_size": 18.4, "mean_absolute_difference_in_changes_between_members_as_percent_of_their_mean_size": 18.4}}}, {"quantity": "the film's gap, in eV", "methods_and_checks": ["Single points, in VASP unless another code is named, on r²SCAN+rVV10 structures that the learned potential PET-MAD searched, at 0 K with static nuclei. One-shot HSE06 is HSE06's energy and levels on r²SCAN+rVV10's orbitals, without self-consistency. The crystals' ionisation energies in HSE06, one-shot or self-consistent, against 9 from photoemission on oxides and GaN: 7% off on average (our mark is 10%), and 3 are too large in size; the changes between them are 71% off (mark 50%), and 24 of 27 go the right way. This missed our marks. A search with twice the effort, from another seed, found a lower form, by over 0.02 J/m², in 3 of 34 films with an ending or moved ions that keep their phase. The largest gain was 0.09 J/m², or 8% of their mean surface energy. The records give the forms so found, but a film with no such start may have missed as much. With hydrogen on the faces, the levels depend on which of several nearly tied arrangements is lowest. In 33 of our first 94 watered films with several forms, those within 0.1 eV of each other differed by over 0.5 eV in the vacuum's step, and by up to 1.9 eV, or 30% of an ionisation energy. One-shot gaps are wider than self-consistent ones by 10% in TiO2, 32% in CeO2, and within 5% of them in our other compounds that had both."], "members": [{"member": "n = 1", "note": "The bare film that its change counts from is only metastable, 0.03 J/m² over one that has left the phase, in r²SCAN+rVV10.", "r²SCAN+rVV10": 4.47, "one-shot HSE06": 5.72, "HSE06": 5.61}, {"member": "n = 2", "note": "The bare film that its change counts from is only metastable, 0.03 J/m² over one that has left the phase, in r²SCAN+rVV10.", "r²SCAN+rVV10": 4.48, "one-shot HSE06": 5.7, "HSE06": 5.61}], "agreement": {"margin": 0.05, "all methods": {"on_each_member's_sign": {"agree": 2, "disagree": 0}, "on_each_pair's_order": {"agree": 0, "disagree": 0, "too_close_to_tell": 1}}, "one-shot HSE06 against r²SCAN+rVV10": {"on_each_member's_sign": {"agree": 2, "disagree": 0}, "on_each_pair's_order": {"agree": 0, "disagree": 0, "too_close_to_tell": 1}, "mean_difference": 1.23, "mean_absolute_difference_as_percent_of_the_mean_size": 27.6, "mean_absolute_difference_in_changes_between_members_as_percent_of_their_mean_size": null}, "HSE06 against r²SCAN+rVV10": {"on_each_member's_sign": {"agree": 2, "disagree": 0}, "on_each_pair's_order": {"agree": 0, "disagree": 0, "too_close_to_tell": 1}, "mean_difference": 1.14, "mean_absolute_difference_as_percent_of_the_mean_size": 25.4, "mean_absolute_difference_in_changes_between_members_as_percent_of_their_mean_size": null}}}, {"quantity": "the crystal's ionisation energy through the film's faces, as their mean, in eV", "methods_and_checks": ["Single points, in VASP unless another code is named, on r²SCAN+rVV10 structures that the learned potential PET-MAD searched, at 0 K with static nuclei. One-shot HSE06 is HSE06's energy and levels on r²SCAN+rVV10's orbitals, without self-consistency. The crystals' ionisation energies in HSE06, one-shot or self-consistent, against 9 from photoemission on oxides and GaN: 7% off on average (our mark is 10%), and 3 are too large in size; the changes between them are 71% off (mark 50%), and 24 of 27 go the right way. This missed our marks. A search with twice the effort, from another seed, found a lower form, by over 0.02 J/m², in 3 of 34 films with an ending or moved ions that keep their phase. The largest gain was 0.09 J/m², or 8% of their mean surface energy. The records give the forms so found, but a film with no such start may have missed as much. With hydrogen on the faces, the levels depend on which of several nearly tied arrangements is lowest. In 33 of our first 94 watered films with several forms, those within 0.1 eV of each other differed by over 0.5 eV in the vacuum's step, and by up to 1.9 eV, or 30% of an ionisation energy. One-shot gaps are wider than self-consistent ones by 10% in TiO2, 32% in CeO2, and within 5% of them in our other compounds that had both."], "members": [{"member": "n = 1", "note": "The bare film that its change counts from is only metastable, 0.03 J/m² over one that has left the phase, in r²SCAN+rVV10.", "r²SCAN+rVV10": 7.99, "one-shot HSE06": 8.74, "HSE06": 8.78}, {"member": "n = 2", "note": "The bare film that its change counts from is only metastable, 0.03 J/m² over one that has left the phase, in r²SCAN+rVV10.", "r²SCAN+rVV10": 7.61, "one-shot HSE06": 8.36, "HSE06": 8.42}], "agreement": {"margin": 0.05, "all methods": {"on_each_member's_sign": {"agree": 2, "disagree": 0}, "on_each_pair's_order": {"agree": 1, "disagree": 0}}, "one-shot HSE06 against r²SCAN+rVV10": {"on_each_member's_sign": {"agree": 2, "disagree": 0}, "on_each_pair's_order": {"agree": 1, "disagree": 0}, "mean_difference": 0.75, "mean_absolute_difference_as_percent_of_the_mean_size": 9.6, "mean_absolute_difference_in_changes_between_members_as_percent_of_their_mean_size": 0.0}, "HSE06 against r²SCAN+rVV10": {"on_each_member's_sign": {"agree": 2, "disagree": 0}, "on_each_pair's_order": {"agree": 1, "disagree": 0}, "mean_difference": 0.8, "mean_absolute_difference_as_percent_of_the_mean_size": 10.3, "mean_absolute_difference_in_changes_between_members_as_percent_of_their_mean_size": 5.3}}}, {"quantity": "the energy of the change from the bare film, against free HF at 0 K, in eV for each (HF taken up)", "methods_and_checks": ["Single points, in VASP unless another code is named, on r²SCAN+rVV10 structures that the learned potential PET-MAD searched, at 0 K with static nuclei. One-shot HSE06 is HSE06's energy and levels on r²SCAN+rVV10's orbitals, without self-consistency. It hasn't been checked against measurements. A search with twice the effort, from another seed, found a lower form, by over 0.02 J/m², in 3 of 34 films with an ending or moved ions that keep their phase. The largest gain was 0.09 J/m², or 8% of their mean surface energy. The records give the forms so found, but a film with no such start may have missed as much."], "members": [{"member": "n = 1", "note": "The bare film that its change counts from is only metastable, 0.03 J/m² over one that has left the phase, in r²SCAN+rVV10.", "r²SCAN+rVV10": -2.482, "r²SCAN": -2.331, "PBEsol": -2.244, "LDA": -2.717, "one-shot HSE06": -2.115, "HSE06": -2.12}, {"member": "n = 2", "note": "The bare film that its change counts from is only metastable, 0.03 J/m² over one that has left the phase, in r²SCAN+rVV10.", "r²SCAN+rVV10": -2.078, "r²SCAN": -1.939, "PBEsol": -1.815, "LDA": -2.228, "one-shot HSE06": -1.738, "HSE06": -1.743}], "agreement": {"margin": 0.03, "all methods": {"on_each_member's_sign": {"agree": 2, "disagree": 0}, "on_each_pair's_order": {"agree": 1, "disagree": 0}}, "r²SCAN against r²SCAN+rVV10": {"on_each_member's_sign": {"agree": 2, "disagree": 0}, "on_each_pair's_order": {"agree": 1, "disagree": 0}, "mean_difference": 0.145, "mean_absolute_difference_as_percent_of_the_mean_size": 6.4, "mean_absolute_difference_in_changes_between_members_as_percent_of_their_mean_size": 3.0}, "PBEsol against r²SCAN+rVV10": {"on_each_member's_sign": {"agree": 2, "disagree": 0}, "on_each_pair's_order": {"agree": 1, "disagree": 0}, "mean_difference": 0.25, "mean_absolute_difference_as_percent_of_the_mean_size": 11.0, "mean_absolute_difference_in_changes_between_members_as_percent_of_their_mean_size": 6.2}, "LDA against r²SCAN+rVV10": {"on_each_member's_sign": {"agree": 2, "disagree": 0}, "on_each_pair's_order": {"agree": 1, "disagree": 0}, "mean_difference": -0.193, "mean_absolute_difference_as_percent_of_the_mean_size": 8.4, "mean_absolute_difference_in_changes_between_members_as_percent_of_their_mean_size": 21.0}, "one-shot HSE06 against r²SCAN+rVV10": {"on_each_member's_sign": {"agree": 2, "disagree": 0}, "on_each_pair's_order": {"agree": 1, "disagree": 0}, "mean_difference": 0.353, "mean_absolute_difference_as_percent_of_the_mean_size": 15.5, "mean_absolute_difference_in_changes_between_members_as_percent_of_their_mean_size": 6.7}, "HSE06 against r²SCAN+rVV10": {"on_each_member's_sign": {"agree": 2, "disagree": 0}, "on_each_pair's_order": {"agree": 1, "disagree": 0}, "mean_difference": 0.348, "mean_absolute_difference_as_percent_of_the_mean_size": 15.3, "mean_absolute_difference_in_changes_between_members_as_percent_of_their_mean_size": 6.7}}}, {"quantity": "the mean surface stress, in N/m", "methods_and_checks": ["Single points, in VASP unless another code is named, on r²SCAN+rVV10 structures that the learned potential PET-MAD searched, at 0 K with static nuclei. One-shot HSE06 is HSE06's energy and levels on r²SCAN+rVV10's orbitals, without self-consistency. It hasn't been checked against measurements. A search with twice the effort, from another seed, found a lower form, by over 0.02 J/m², in 3 of 34 films with an ending or moved ions that keep their phase. The largest gain was 0.09 J/m², or 8% of their mean surface energy. The records give the forms so found, but a film with no such start may have missed as much."], "members": [{"member": "n = 1", "note": "The bare film that its change counts from is only metastable, 0.03 J/m² over one that has left the phase, in r²SCAN+rVV10.", "r²SCAN+rVV10": 0.01}, {"member": "n = 2", "note": "The bare film that its change counts from is only metastable, 0.03 J/m² over one that has left the phase, in r²SCAN+rVV10.", "r²SCAN+rVV10": -0.8}]}, {"quantity": "the polar shift in the film's middle, as a percentage of the crystal's", "methods_and_checks": ["Single points, in VASP unless another code is named, on r²SCAN+rVV10 structures that the learned potential PET-MAD searched, at 0 K with static nuclei. One-shot HSE06 is HSE06's energy and levels on r²SCAN+rVV10's orbitals, without self-consistency. It hasn't been checked against measurements. A search with twice the effort, from another seed, found a lower form, by over 0.02 J/m², in 3 of 34 films with an ending or moved ions that keep their phase. The largest gain was 0.09 J/m², or 8% of their mean surface energy. The records give the forms so found, but a film with no such start may have missed as much. With hydrogen on the faces, the levels depend on which of several nearly tied arrangements is lowest. In 33 of our first 94 watered films with several forms, those within 0.1 eV of each other differed by over 0.5 eV in the vacuum's step, and by up to 1.9 eV, or 30% of an ionisation energy."], "members": [{"member": "n = 1", "note": "The bare film that its change counts from is only metastable, 0.03 J/m² over one that has left the phase, in r²SCAN+rVV10.", "r²SCAN+rVV10": 96.0}, {"member": "n = 2", "note": "The bare film that its change counts from is only metastable, 0.03 J/m² over one that has left the phase, in r²SCAN+rVV10.", "r²SCAN+rVV10": 101.0}]}]}